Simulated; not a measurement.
{"formula": "La2MgH8", "space_group": "Immm", "property": "spin–orbit splittings at the band edges", "method": {"name": "r²SCAN with spin–orbit coupling", "program": "dft", "known_error": "In our tests on 11 semiconductors with no atom heavier than tellurium, r²SCAN's split-off energies were typically 5% under the measured ones (in Carrier and Wei, arXiv:cond-mat/0403409), while its gaps are usually too narrow, and its spin splittings have had only one test against measurement (Sakano et al., arXiv:1205.3005)."}, "notes": ["The bands, and so the gap, were made self-consistent with spin–orbit coupling, with no atom moved.", "The crystal has an inversion, which with time reversal keeps every level twofold, so no band's spins are split.", "Coordinates of k are in the reciprocal axes of the conventional cell.", "The remaining notes are on the crystal's structure and ground state.", "The gap in r²SCAN is typically 20 to 30% too narrow, by our tests."], "values": {"r²SCAN_gap_without_the_coupling_eV": 1.85, "r²SCAN_gap_with_the_coupling_eV": 1.85, "valence_top_at": "Γ", "conduction_bottom_at": "near k = (0.33, 0, 1)", "valence_spin_splitting_meV": 0, "valence_spin_splitting_coefficient_α_eV_Å": 0, "conduction_spin_splitting_meV": 0, "conduction_spin_splitting_coefficient_α_eV_Å": 0}, "structure": {"cell": {"a": 4.007, "b": 5.032, "c": 11.618}, "sites": [["La", "4i", 0, 0, 0.3294], ["Mg", "2a", 0, 0, 0], ["H", "4h", 0, 0.2534, 0.5], ["H", "4j", 0.5, 0, 0.2059], ["H", "8l", 0, 0.2483, 0.1324]], "relaxed_in": "r²SCAN", "starting_structure": "a calculated one from the Alexandria database"}, "ground_state": {"method": "r²SCAN", "program": "dft", "energy_above_hull_meV_per_atom": 19, "magnetic_order": "none"}, "notes_on_the_results": {"notes": ["Without the coupling, neither edge is a threefold level that lies clear of the other bands, so no split-off energy is given."]}, "run_times": {"this_property": ["r²SCAN+SOC single point with band energies (11 atoms, 72 k-points, with a search for the band edges over many further k-points): 7 s on 16 vCPUs (AMD EPYC)."]}}